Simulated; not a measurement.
{"formula": "Mo2CoRh5", "space_group": "Amm2", "property": "magnetic ground state among collinear orders", "method": {"name": "r²SCAN", "program": "dft", "known_error": "On metals of V to Ni other than oxides and halides in our tests, it told rightly whether a magnet has a net moment or is an antiferromagnet in 82 of 96, made strong magnets' net moments 14% too large on average, and gave moments to 13 of 22 that have no magnetic order. Its competing phases and elements may have used any of our builds. Put on one zero, their energies agreed within 0.13 meV per atom in nine of ten, but about one magnetic run in fifty ended in another state."}, "notes": ["The moments are spins alone, and a site's is that within a sphere whose radius is about 0.4 of its atom's shortest bond.", "A label such as Rh1 counts that element's sites, in the structure's order.", "r²SCAN puts the magnetic metals Cr, Fe and Co too low in energy beside many of their compounds, so one that has been made can seem unstable, most of all where that element is among its competing phases.", "Plain r²SCAN's moments in the antiferromagnetic metals that we tested were about right where the measured ones are large, but 1 to 2 μB too high where those are about 2 μB or less. Plain r²SCAN also gives moments, small or large, to many metals that have no magnetic order."], "caution": "Some of these results are doubtful; see the notes after them.", "structure": {"cell": {"a": 4.325, "b": 5.424, "c": 9.357}, "sites": [["Mo", "2a", 0, 0, 0], ["Mo", "2b", 0.5, 0, 0.3384], ["Co", "2a", 0, 0, 0.502], ["Rh", "2b", 0.5, 0, 0.8322], ["Rh", "4d", 0, 0.2504, 0.2534], ["Rh", "4e", 0.5, 0.2473, 0.5802]], "relaxed_in": "r²SCAN", "starting_structure": "a calculated one from the Open Quantum Materials Database"}, "values": {"magnetic_order": "antiferromagnetic", "kind_of_order_is_decided_in_this_method": true, "net_moment_μB_per_formula_unit": 0.0, "site_moments_μB": {"Co": [1.82, -1.82], "Rh1": [0.05, -0.05], "Rh3": [0.14, -0.14]}, "list_of_orders": [{"order": "the ground state's order (spins opposed in none of the Co–Co pairs at 4.32 Å and 2/3 at 5.42 Å)", "energy_meV_per_magnetic_atom": -10.4}, {"order": "parallel spins", "energy_meV_per_magnetic_atom": 0}, {"order": "spins opposed in all of the Co–Co pairs at 4.32 Å and 2/3 at 5.42 Å", "energy_meV_per_magnetic_atom": 14.5}, {"order": "spins opposed in all of the Co–Co pairs at 4.32 Å and none at 5.42 Å", "energy_meV_per_magnetic_atom": 51}]}, "ground_state": {"method": "r²SCAN", "program": "dft", "energy_above_hull_meV_per_atom": 24}, "notes_on_the_results": {"notes": ["By their coarse meshes of k-points, the list's energies can be several meV off.", "Spins are parallel out to 4.33 Å, and opposed in all of the Co–Co pairs at 5.41 Å and in none at 5.42 Å. The spins form alternating (001) layers, 4.7 Å apart.", "This is the lowest state found from seven collinear starts. The list's distances and energies, per Co, are from rougher runs with fewer k-points, on the structure relaxed from parallel spins. With the two compared states relaxed and with the full k-points, this state lies 10.1 meV per Co below parallel spins. The list leaves out further states, from +1.0 up."]}}